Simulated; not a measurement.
{"formula": "SbAs3", "space_group": "Pmm2", "property": "electric field gradients and quadrupole couplings", "method": {"name": "r²SCAN", "program": "dft", "known_error": "In our tests on 74 crystals, 83 quadrupole couplings of various elements lay typically 10% from the measured ones, and within 25% four times in five, though small ones can be far off."}, "notes": ["The gradients are for atoms at rest. Vzz is the tensor's principal value of largest size. A coupling is the size of eQVzz/h, for the isotope's tabulated quadrupole moment Q (Stone, IAEA, INDC(NDS)-0833, 2021). A site's number counts its element's sites in the structure's order.", "Spin–orbit coupling is left out, which can move the gradients at and beside Sb. In our tests it moved some heavy elements' by next to nothing, and Bi's in Bi₂Se₃ by over half."], "caution": "Some of these results are doubtful; see the notes after them.", "structure": {"cell": {"a": 3.829, "b": 5.694, "c": 4.47}, "sites": [["Sb", "1a", 0, 0, 0], ["As", "1b", 0, 0.5, 0.1276], ["As", "1c", 0.5, 0, 0.5926], ["As", "1d", 0.5, 0.5, 0.4913]], "relaxed_in": "r²SCAN", "starting_structure": "a calculated one from the Alexandria database"}, "values": {"sites": {"Sb": {"Vzz_1e21_V_per_m2": -6.18, "asymmetry": 0.58, "isotope": "121Sb", "quadrupole_coupling_size_MHz": 81.1, "highest_NQR_line_MHz": 23.0}, "As1": {"Vzz_1e21_V_per_m2": 6.22, "asymmetry": 0.12, "Vzz_axis": "along a", "isotope": "75As", "quadrupole_coupling_size_MHz": 46.7, "highest_NQR_line_MHz": 23.4}, "As2": {"Vzz_1e21_V_per_m2": 2.74, "asymmetry": 0.12, "Vzz_axis": "along b (towards a neighbouring As)", "isotope": "75As", "quadrupole_coupling_size_MHz": 20.6, "highest_NQR_line_MHz": 10.3}, "As3": {"Vzz_1e21_V_per_m2": 5.09, "asymmetry": 0.8, "Vzz_axis": "along a", "isotope": "75As", "quadrupole_coupling_size_MHz": 38.3, "highest_NQR_line_MHz": 21.1}}}, "ground_state": {"method": "r²SCAN", "program": "dft", "energy_above_hull_meV_per_atom": 50, "magnetic_order": "none"}, "notes_on_the_results": {"notes": ["By Löwdin's projections, As1's p orbital along the axis of Vzz holds 1.00 electrons, and the two across it 1.14 each on average; As2's p orbital along the axis of Vzz holds 1.13 electrons, and the two across it 1.12 each on average; As3's p orbital along the axis of Vzz holds 0.97 electrons, and the two across it 1.10 each on average. These counts move charge from anions to cations, so they compare only between sites with like neighbours, and to about 0.03 electron. In our tests an imbalance of under 0.2 electron followed the gradient poorly.", "At Sb, a coarser mesh of k-points may change the gradient by up to a quarter, or by 0.04 × 10²¹ V/m² where it is small.", "Where the asymmetry is near 1, Vzz's sign and axis say little.", "The remaining notes are on the crystal's structure and ground state.", "Another structure of this formula, one from Alexandria in space group R-3m, whose strongest bonds, judged by their lengths, form layers, lies 33 meV per atom below the crystal."]}, "run_times": {"this_property": ["r²SCAN single point with electric field gradients, 2 runs (4 atoms): 12 s (3,900 k-points) and 52 s (9,996 k-points) on 16 vCPUs.", "r²SCAN single point (4 atoms, 2,268 k-points): 97 s on 4 vCPUs (Intel Xeon).", "Together these used 24 vCPU-minutes."]}}